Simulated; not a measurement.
{"formula": "Mn2PuO6", "space_group": "Pnnm", "property": "relaxed structure and formation energy", "method": {"name": "r²SCAN+U (U = 1.7 eV on Mn)", "program": "dft", "known_error": "On oxides and halides with a U in our tests, it missed measured formation enthalpies by 0.03 eV per atom and volumes by 1% on average."}, "notes": ["A learned potential took the relaxation's first steps, and DFT finished it. No distortion of lower symmetry was looked for, except any that an order of spins or orbitals brings, so the crystal may be unstable against one.", "The values with spin–orbit coupling rest on a further run, with no atom moved and the spins started along c. All the others leave it out. With Pa to Cm we haven't tested the coupling's effect on the formation energy against measurement, and it can differ much between functionals and between programs.", "The hull is built from a list of measured and predicted phases of these elements, in the same method. Most of those were relaxed by a learned potential and then loosely by DFT, which in a few left the potential's cell as it was.", "The energies of the metals with a U, and of O₂, F₂ and Cl₂, each have a shift that is fitted to measured formation enthalpies.", "The density takes Pu's mass number as 244.", "A label such as O1 counts that element's sites, in the structure's order.", "Our list of phases has no other structure of this formula, so none was compared.", "A partly filled 5f shell has several states in r²SCAN, and a calculation can end in one that is up to 0.1 eV per atom above the lowest, with another gap and another ranking of the magnetic orders.", "The moments on plutonium are the spins alone, without the orbital moment, which opposes the spin and is usually as large or larger. The real moments on plutonium, and their order, may be quite different, or they may vanish.", "Plutonium has no stable isotope, so this crystal is radioactive.", "r²SCAN+U can choose the wrong magnetic order, or give one to a crystal that really has none."], "caution": "Some of these results are doubtful; see the notes after them.", "values": {"formation_energy_eV_per_atom": -2.28, "energy_above_hull_meV_per_atom": 171, "band_gap_eV": 0.16, "gap_is_direct": true, "least_direct_gap_eV": 0.16, "density_g_per_cm3": 6.76, "volume_Å3_per_atom": 12.28, "magnetic_order": "ferromagnetic", "kind_of_order_is_decided_in_this_method": true, "net_moment_μB_per_formula_unit": 10.0, "formation_energy_with_spin_orbit_eV_per_atom": -2.328, "band_gap_with_spin_orbit_eV": 0.2, "dimensions_of_bonding": 3, "is_polar": false, "nearest_neighbours_Å": {"Pu–O": 1.86, "Mn–O": 1.91}, "neighbours": {"Mn": "6 O (2 at 1.91, 2 at 1.98 and 2 at 2.28 Å) [MnO₆ octahedron, uneven bonds, angles 73 to 110°]", "Pu": "6 O (2 at 1.86 and 4 at 2.18 Å, the nearest two 180° apart) [PuO₆ octahedron, uneven bonds, angles 82 to 98°]", "O1": "1 Pu at 1.86 Å and 2 Mn at 2.28 Å", "O2": "2 Mn at 1.91 and 1.98 Å and 1 Pu at 2.18 Å"}, "shortest_distances_of_other_pairs_Å": {"Mn–Pu": 3.14, "Mn–Mn": 3.59}, "lowest_mixture_of_other_formulas": [{"formula": "MnO2", "space_group": "P4_2/mnm", "share_of_atoms": 0.667, "formation_energy_eV_per_atom": -1.836, "structure_is_from": "the Materials Project"}, {"formula": "PuO2", "space_group": "Fm-3m", "share_of_atoms": 0.333, "formation_energy_eV_per_atom": -3.679, "structure_is_from": "the Materials Project"}], "energy_above_that_mixture_meV_per_atom": 171}, "structure": {"cell": {"a": 4.719, "b": 5.092, "c": 9.195}, "sites": [["Mn", "4e", 0, 0, 0.2002], ["Pu", "2c", 0, 0.5, 0], ["O", "4g", 0.2038, 0.1864, 0], ["O", "8h", 0.2282, 0.6942, 0.1754]], "relaxed_in": "r²SCAN+U (U = 1.7 eV on Mn)", "before_relaxation": {"source": "a calculated one from the Alexandria database", "space_group": "Pnnm", "cell": {"a": 4.813, "b": 5.194, "c": 9.217}, "sites": [["Mn", "4e", 0, 0, 0.1963], ["Pu", "2c", 0, 0.5, 0], ["O", "4g", 0.2044, 0.1852, 0], ["O", "8h", 0.2266, 0.6855, 0.1712]]}}, "notes_on_the_results": {"notes": ["Through its 6 O, Mn shares edges with 1 Mn and 2 Pu, and corners with 4 Mn (Mn–O–Mn 135°) and 2 Pu. Through its 6 O, Pu shares edges with 4 Mn, and corners with 4 Mn.", "The formation energy is relative to Mn's fitted energy, distorted δ-Pu (not its usual form, antiferromagnetic in r²SCAN, unlike the real metal) and O₂'s fitted energy.", "Occupations of the d shells' natural orbitals, out of 1 for each spin, with U = 1.7 eV on Mn: Mn, majority 0.99 × 2, 0.98, 0.95, 0.54 and minority 0.22, 0.13, 0.08, 0.07, 0.06.", "The electrons with a U may settle in several states, and this is the lowest that a search found in this cell.", "The band gap is direct, at Γ. Both edges of the gap belong to the majority spin. r²SCAN puts the filled 5f levels of plutonium too high and the empty ones too low, so the real gap may be much wider than r²SCAN's, as it was by 1.5 to 2 eV in our tests of three dioxides.", "Spin–orbit coupling changes the gap by at most a third, and on average narrows the direct gaps by under a third of the least one, so the bands are taken not to be inverted by it."]}, "run_times": {"relaxation_and_ground_state": ["The learned potential PET-OMat, first guess at the structure, which DFT may not use (18 atoms): 8 s on 4 vCPUs (AMD EPYC).", "r²SCAN+U single point, 9 runs (18 atoms, spin-polarised): from 48 s (24 k-points, light settings) to 93 s (72 k-points, light settings) on 4 vCPUs (Intel Xeon), summing to 10 min.", "r²SCAN+U single point, 41 runs (spin-polarised): from 15 s (18 atoms, 72 k-points, light settings) to 2.6 min (36 atoms, 96 k-points) on 16 vCPUs (Intel Xeon), summing to 43 min.", "r²SCAN+U search for the lowest filling of the orbitals, 3 runs (spin-polarised, light settings): from 32 s to 3.1 min (both of those: 18 atoms, 18 k-points) on 4 vCPUs (Intel Xeon), summing to 6.6 min.", "r²SCAN+U relaxation, 7 runs (spin-polarised): from 4.7 min (36 atoms, 96 k-points, 2 steps) to 16 min (36 atoms, 48 k-points, 12 steps) on 16 vCPUs, summing to 55 min.", "r²SCAN+U single point with band energies, 3 runs (18 atoms, spin-polarised): from 25 s (72 k-points, bands at 16 k-points) to 65 s (180 k-points, bands at 135 k-points) on 16 vCPUs (Intel Xeon), summing to 2.2 min.", "r²SCAN+U+SOC single point with band energies, 2 runs (18 atoms, 72 k-points): 3.6 min (bands at 16 k-points) and 13 min (with a search for the band edges over many further k-points) on 16 vCPUs (Intel Xeon).", "Together these used 33 vCPU-hours."]}}